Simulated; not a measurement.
{"formula": "CsEu2F8", "space_group": "Cmmm", "property": "relaxed structure and formation energy", "method": {"name": "r²SCAN", "program": "dft", "known_error": "On oxides and halides in our tests, it missed measured formation enthalpies by 0.07 eV per atom and volumes by 1% on average. Its competing phases and elements may have used any of our builds. Put on one zero, their energies agreed within 0.13 meV per atom in nine of ten, but about one magnetic run in fifty ended in another state."}, "notes": ["A learned potential took the relaxation's first steps, and DFT finished it. No distortion of lower symmetry was looked for, except any that an order of spins or orbitals brings, so the crystal may be unstable against one.", "The hull is built from a list of measured and predicted phases of these elements, in the same method. Most of those were relaxed by a learned potential and then loosely by DFT, which in a few left the potential's cell as it was.", "The states at the Fermi level are averaged over about 0.1 eV.", "A label such as F1 counts that element's sites, in the structure's order.", "The formation energy is relative to bcc Cs, distorted bcc Eu (antiferromagnetic in r²SCAN) and F₂ molecules.", "Our list of phases has no other structure of this formula, so none was compared.", "r²SCAN can make the volume of a compound of divalent Eu 5% too small. It also binds trivalent Eu too weakly, by about 0.6 eV for each Eu atom beyond its usual error, in our test against measurement.", "r²SCAN can choose the wrong magnetic order in a metal."], "caution": "Some of these results are doubtful; see the notes after them.", "values": {"formation_energy_eV_per_atom": -3.467, "energy_above_hull_meV_per_atom": 7, "cohesive_energy_eV_per_atom": 4.57, "band_gap_eV": 0.0, "states_at_fermi_level_per_eV_per_atom": 0.54, "unenhanced_sommerfeld_coefficient_mJ_per_K2_per_mol_of_atoms": 1.28, "density_g_per_cm3": 5.46, "volume_Å3_per_atom": 16.27, "magnetic_order": "ferromagnetic", "kind_of_order_is_decided_in_this_method": false, "net_moment_μB_per_formula_unit": 11.0, "dimensions_of_bonding": 3, "is_polar": false, "nearest_neighbours_Å": {"Eu–F": 2.2, "F–F": 2.21, "Cs–F": 3.1}, "neighbours": {"Cs": "14 F (8 at 3.10, 2 at 3.18 and 4 at 3.67 Å) [4 more F at 4.34 Å]", "Eu": "8 F at 2.20 to 2.40 Å", "F1": "2 Eu at 2.28 Å (154° apart) and 1 Cs at 3.18 Å", "F2": "2 F at 2.21 and 2.23 Å, 2 Eu at 2.34 Å and 2 Cs at 3.67 Å", "F3": "2 Eu at 2.20 and 2.40 Å (114° apart) and 2 Cs at 3.10 Å"}, "shortest_distances_of_other_pairs_Å": {"Eu–Eu": 3.86}, "lowest_mixture_of_other_formulas": [{"formula": "CsEu3F10", "space_group": "Fm-3m", "share_of_atoms": 0.849, "formation_energy_eV_per_atom": -3.868, "structure_is_by_analogy": true}, {"formula": "CsF3", "space_group": "R-3m", "share_of_atoms": 0.121, "formation_energy_eV_per_atom": -1.58, "structure_is_from": "our own calculations"}, {"formula": "F2", "space_group": "C2/c", "share_of_atoms": 0.03, "formation_energy_eV_per_atom": -0.048, "structure_is_from": "the Materials Project"}], "energy_above_that_mixture_meV_per_atom": 7}, "structure": {"cell": {"a": 6.989, "b": 11.525, "c": 4.444}, "sites": [["Cs", "2a", 0, 0, 0], ["Eu", "4j", 0, 0.3213, 0.5], ["F", "4i", 0, 0.276, 0], ["F", "4l", 0, 0.5, 0.2491], ["F", "8q", 0.1899, 0.1478, 0.5]], "relaxed_in": "r²SCAN", "before_relaxation": {"source": "a guess, made by putting other elements into another crystal's structure, and relaxing or resizing it with learned potentials", "space_group": "Cmmm", "cell": {"a": 7.039, "b": 11.603, "c": 4.408}, "sites": [["Cs", "2a", 0, 0, 0], ["Eu", "4j", 0, 0.3169, 0.5], ["F", "4i", 0, 0.2762, 0], ["F", "4l", 0, 0.5, 0.2507], ["F", "8q", 0.1888, 0.1476, 0.5]]}}, "notes_on_the_results": {"notes": ["Through its 8 F, Eu shares edges with 3 Eu, and corners with 2 Eu. That count leaves out Cs.", "The relaxed crystal is itself among the listed phases, one built by analogy with a form of BaY₂F₈.", "Its Eu has a moment of about 6 μB, which marks it as trivalent, or nearly so. The real trivalent ion has no moment in its ground state, since its orbital moment, which is left out here, cancels its spin. r²SCAN also puts its one empty majority-spin 4f level at or just above the Fermi level, which closes any real gap or makes it far too narrow.", "The magnetic order is undecided, since the lowest states are too close to rank with confidence.", "Any gap is under 0.05 eV, as the valence and conduction bands touch or nearly do. r²SCAN puts europium's filled 4f states too high, which often closes a gap, and then makes its magnetic order unreliable. In that functional the crystal's electrons nearly fill whole bands, so the real one may well be a semiconductor."]}, "run_times": {"relaxation_and_ground_state": ["The learned potential PET-OMat, first guess at the structure, which DFT may not use (11 atoms): 7 s on 4 vCPUs (AMD EPYC).", "r²SCAN single point, 2 runs (11 atoms, spin-polarised): 59 s (48 k-points) and 94 s (160 k-points, light settings) on 4 vCPUs (Intel Xeon).", "r²SCAN single point (22 atoms, 75 k-points, spin-polarised, light settings): 22 s on 16 vCPUs (Intel Xeon).", "r²SCAN relaxation, 2 runs (spin-polarised): 17 s (11 atoms, 224 k-points, 7 steps) and 87 s (44 atoms, 72 k-points, 8 steps) on 16 vCPUs (Intel Xeon).", "r²SCAN single point, 6 runs (11 atoms, spin-polarised, light settings): from 18 s (192 k-points) to 32 s (240 k-points) on 4 vCPUs (Intel Xeon), summing to 2.4 min.", "r²SCAN single point, 14 runs (spin-polarised): from 6 s (22 atoms, 75 k-points, light settings) to 75 s (44 atoms, 192 k-points) on 16 vCPUs, summing to 4.8 min.", "r²SCAN single point with band energies, 2 runs (11 atoms, 768 k-points, spin-polarised): 29 s (bands at 219 k-points) and 31 s (bands at 44 k-points) on 16 vCPUs (Intel Xeon).", "Together these used 2.4 vCPU-hours."]}}